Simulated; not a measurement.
{"formula": "Zr6NbAl5", "space_group": "P2/m", "property": "orbital make-up of the electronic states", "method": {"name": "r²SCAN, with Löwdin's projections of the states", "program": "our DFT code", "known_error": "In our tests on 61 crystals, our DFT code and VASP agreed within 0.05 eV on a centre and 1 point on a share nine times in ten, but another choice of orbitals often changes a share by 10 to 60% of itself, and typically moves a centre by 0.1 eV, or by 0.3 for an early metal's d and 0.7 for a metal's p."}, "notes": ["Our DFT code projects the states on free atoms' orbitals, made orthogonal by Löwdin's method, and our own script averages over energy, so counts and shares are approximate.", "A shell's centre is the mean energy of the middle 80% of its filled states, over all its element's atoms, and its marks are the means around their 10% and 90% points. Its count includes its share of the bonds, so a formally empty shell has one too.", "Energies are from the Fermi level, and states are counted down to −17 eV. A shell may have gaps between its marks, so its centre is a mean and needn't be a level. Weight in a distant band can pull a mark far out, and the centre too.", "Densities of states are of both spins, and are converged to about 5%, except beside narrow peaks and in dips. Those at the Fermi level are averaged over about 0.1 eV, so beside a steep edge they take in its tail.", "The rest of the states lies in shells that aren't named, such as most elements' outer s, or in no orbital, as between the atoms. Most metals' empty p shells aren't projected on, so their neighbours' counts and shares take in part of that weight."], "values": {"filled_shells": {"Zr 4d": {"electrons_per_atom": 3.2, "centre_eV": -1.76, "lower_mark_eV": -4.4, "upper_mark_eV": -0.4}, "Nb 4d": {"electrons_per_atom": 4.4, "centre_eV": -1.38, "lower_mark_eV": -3.3, "upper_mark_eV": -0.4}, "Al 3p": {"electrons_per_atom": 2.2, "centre_eV": -2.47, "lower_mark_eV": -5.4, "upper_mark_eV": -0.7}}, "states_at_the_fermi_level_per_eV_per_atom": 0.69, "mean_states_per_eV_per_atom_in_ranges_from_the_fermi_level": {"−1.5 to 0 eV": 0.86, "−0.3 to 0 eV": 0.58, "0 to 0.3 eV": 0.63, "0 to 1.5 eV": 0.66}, "shares_at_the_fermi_level_percent": {"Zr 4d": 71, "Al 3p": 15, "Nb 4d": 9, "the rest": 6}, "states_at_the_fermi_level_per_eV_per_atom_of_its_element": {"Zr 4d": 0.98, "Nb 4d": 0.72, "Al 3p": 0.25}}, "structure": {"cell": {"a": 5.027, "b": 6.297, "c": 7.44, "beta": 97.23}, "sites": [["Zr", "2i", 0, 0.2563, 0], ["Zr", "4o", 0.3463, 0.2504, 0.6673], ["Nb", "1d", 0.5, 0, 0], ["Al", "1e", 0.5, 0.5, 0], ["Al", "2m", 0.1578, 0, 0.3235], ["Al", "2n", 0.1553, 0.5, 0.3413]], "relaxed_in": "r²SCAN", "starting_structure": "a calculated one from the Alexandria database"}, "ground_state": {"method": "r²SCAN", "program": "our DFT code", "energy_above_hull_meV_per_atom": 89, "magnetic_order": "none"}, "notes_on_the_results": {"notes": ["Within 1.5 eV of the Fermi level the density of states, per eV and atom and averaged over about 0.1 eV, is highest (1.07) at −0.85 eV. Within 1.5 eV of the Fermi level it is lowest (0.53) at −0.25 eV."]}, "run_times": {"this_property": ["Our DFT code, r²SCAN single point with density of states (12 atoms, 210 k-points, 1,287-point k-mesh for the density of states): 38 s on 16 vCPUs (AMD EPYC)."]}}